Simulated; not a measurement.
{"series": "Responses to fields and strains: Fluorite oxides with 2 La on cation sites and 1 anion vacancy, in a cell of 32 formula units, as a (111) film at -3% strain", "what_changes": "the host", "about": "These values are gathered from the members' own records, and the series may have further members that aren't given here. A pair of members is compared in the methods that have both. The methods disagree on it if two put it in opposite orders, each by more than any stated margin, and it's otherwise too close to tell if one is within that margin. Signs are counted likewise. A percentage is null where the mean size is within the margin. Agreement between methods doesn't show that they're right.", "quantities": [{"quantity": "the polar phase's static permittivity normal to the film", "methods_and_checks": ["DFT, for one domain at 0 K, from structures that the learned potential PET-MAD proposed. Each functional has its own relaxations. Against measurements, the static permittivity of stress-free cells in r²SCAN+rVV10 had errors of −31 to +145% (8 values) in HfO2 and its alloys and −11 to +27% (6 values) in ZrO2 and its alloys."], "members": [{"member": "Hf0.5Zr0.5O2", "r²SCAN+rVV10": 26.3, "r²SCAN": 27.4, "PBEsol": 28.6, "LDA": 27.9}, {"member": "HfO2", "r²SCAN+rVV10": 24.1, "r²SCAN": 25.1, "PBEsol": 25.9, "LDA": 24.5}, {"member": "ZrO2", "r²SCAN+rVV10": 30.7, "r²SCAN": 34.1}], "agreement": {"margin": 0.3, "all methods": {"on_each_member's_sign": {"agree": 3, "disagree": 0}, "on_each_pair's_order": {"agree": 3, "disagree": 0}}, "r²SCAN against r²SCAN+rVV10": {"on_each_member's_sign": {"agree": 3, "disagree": 0}, "on_each_pair's_order": {"agree": 3, "disagree": 0}, "mean_difference": 1.83, "mean_absolute_difference_as_percent_of_the_mean_size": 6.8, "mean_absolute_difference_in_changes_between_members_as_percent_of_their_mean_size": 36.4}, "PBEsol against r²SCAN+rVV10": {"on_each_member's_sign": {"agree": 2, "disagree": 0}, "on_each_pair's_order": {"agree": 1, "disagree": 0}, "mean_difference": 2.05, "mean_absolute_difference_as_percent_of_the_mean_size": 8.1, "mean_absolute_difference_in_changes_between_members_as_percent_of_their_mean_size": 22.7}, "LDA against r²SCAN+rVV10": {"on_each_member's_sign": {"agree": 2, "disagree": 0}, "on_each_pair's_order": {"agree": 1, "disagree": 0}, "mean_difference": 1.0, "mean_absolute_difference_as_percent_of_the_mean_size": 4.0, "mean_absolute_difference_in_changes_between_members_as_percent_of_their_mean_size": 54.5}}}, {"quantity": "the polar phase's e33, in C/m²", "methods_and_checks": ["DFT, for one domain at 0 K, from structures that the learned potential PET-MAD proposed. Each functional has its own relaxations. Signs are for an axis along the polarisation, as counted from the fluorite structure. This quantity wasn't checked against measurements in HfO2 or ZrO2."], "members": [{"member": "Hf0.5Zr0.5O2", "r²SCAN+rVV10": -2.25, "r²SCAN": -1.79, "PBEsol": -2.06, "LDA": -2.76}, {"member": "HfO2", "r²SCAN+rVV10": -1.94, "r²SCAN": -1.6, "PBEsol": -1.77, "LDA": -2.15}, {"member": "ZrO2", "r²SCAN+rVV10": -2.8, "r²SCAN": -2.3}], "agreement": {"margin": 0.015, "all methods": {"on_each_member's_sign": {"agree": 3, "disagree": 0}, "on_each_pair's_order": {"agree": 3, "disagree": 0}}, "r²SCAN against r²SCAN+rVV10": {"on_each_member's_sign": {"agree": 3, "disagree": 0}, "on_each_pair's_order": {"agree": 3, "disagree": 0}, "mean_difference": 0.433, "mean_absolute_difference_as_percent_of_the_mean_size": 18.6, "mean_absolute_difference_in_changes_between_members_as_percent_of_their_mean_size": 18.6}, "PBEsol against r²SCAN+rVV10": {"on_each_member's_sign": {"agree": 2, "disagree": 0}, "on_each_pair's_order": {"agree": 1, "disagree": 0}, "mean_difference": 0.18, "mean_absolute_difference_as_percent_of_the_mean_size": 8.6, "mean_absolute_difference_in_changes_between_members_as_percent_of_their_mean_size": 6.5}, "LDA against r²SCAN+rVV10": {"on_each_member's_sign": {"agree": 2, "disagree": 0}, "on_each_pair's_order": {"agree": 1, "disagree": 0}, "mean_difference": -0.36, "mean_absolute_difference_as_percent_of_the_mean_size": 17.2, "mean_absolute_difference_in_changes_between_members_as_percent_of_their_mean_size": 96.8}}}, {"quantity": "the polar phase's d33 with its plane clamped, in pm/V", "methods_and_checks": ["DFT, for one domain at 0 K, from structures that the learned potential PET-MAD proposed. Each functional has its own relaxations. Signs are for an axis along the polarisation, as counted from the fluorite structure. This quantity wasn't checked against measurements in HfO2 or ZrO2."], "members": [{"member": "Hf0.5Zr0.5O2", "r²SCAN+rVV10": -8.5, "r²SCAN": -8.74, "PBEsol": -8.34, "LDA": -9.33}, {"member": "HfO2", "r²SCAN+rVV10": -6.91, "r²SCAN": -7.45, "PBEsol": -6.51, "LDA": -6.08}, {"member": "ZrO2", "r²SCAN+rVV10": -12.3, "r²SCAN": -18.75}], "agreement": {"margin": 0.05, "all methods": {"on_each_member's_sign": {"agree": 3, "disagree": 0}, "on_each_pair's_order": {"agree": 3, "disagree": 0}}, "r²SCAN against r²SCAN+rVV10": {"on_each_member's_sign": {"agree": 3, "disagree": 0}, "on_each_pair's_order": {"agree": 3, "disagree": 0}, "mean_difference": -2.41, "mean_absolute_difference_as_percent_of_the_mean_size": 26.1, "mean_absolute_difference_in_changes_between_members_as_percent_of_their_mean_size": 115.2}, "PBEsol against r²SCAN+rVV10": {"on_each_member's_sign": {"agree": 2, "disagree": 0}, "on_each_pair's_order": {"agree": 1, "disagree": 0}, "mean_difference": 0.28, "mean_absolute_difference_as_percent_of_the_mean_size": 3.6, "mean_absolute_difference_in_changes_between_members_as_percent_of_their_mean_size": 15.1}, "LDA against r²SCAN+rVV10": {"on_each_member's_sign": {"agree": 2, "disagree": 0}, "on_each_pair's_order": {"agree": 1, "disagree": 0}, "mean_difference": 0.0, "mean_absolute_difference_as_percent_of_the_mean_size": 10.8, "mean_absolute_difference_in_changes_between_members_as_percent_of_their_mean_size": 104.4}}}, {"quantity": "the tetragonal phase's static permittivity normal to the film, with its fourfold axis at about 55° to the film's normal", "methods_and_checks": ["DFT, for one domain at 0 K, from structures that the learned potential PET-MAD proposed. Each functional has its own relaxations. Against measurements, the static permittivity of stress-free cells in r²SCAN+rVV10 had errors of −31 to +145% (8 values) in HfO2 and its alloys and −11 to +27% (6 values) in ZrO2 and its alloys."], "members": [{"member": "Hf0.5Zr0.5O2", "note": "In every method the tetragonal cell has distorted with the cell's own period, and only 4 to 23% of the Hf and Zr that could have eight bonds keep them. That can halve its permittivity.", "r²SCAN+rVV10": 231.4, "r²SCAN": 36.7, "PBEsol": 24.7, "LDA": 159.4}, {"member": "HfO2", "note": "In every method the tetragonal cell has distorted with the cell's own period, and only 50% of the Hf and Zr that could have eight bonds keep them. That can halve its permittivity.", "r²SCAN+rVV10": 41.9, "r²SCAN": 40.9, "PBEsol": 44.7, "LDA": 50.3}, {"member": "ZrO2", "note": "In r²SCAN+rVV10, r²SCAN and PBEsol the tetragonal cell has distorted with the cell's own period, and only 19 to 23% of the Hf and Zr that could have eight bonds keep them. That can halve its permittivity. The other methods are in a less distorted form.", "r²SCAN+rVV10": 48.3, "r²SCAN": 38.8, "PBEsol": 166.1, "LDA": 50.8}], "agreement": {"margin": 0.4, "all methods": {"on_each_member's_sign": {"agree": 3, "disagree": 0}, "on_each_pair's_order": {"agree": 0, "disagree": 3}}, "r²SCAN against r²SCAN+rVV10": {"on_each_member's_sign": {"agree": 3, "disagree": 0}, "on_each_pair's_order": {"agree": 0, "disagree": 3}, "mean_difference": -68.4, "mean_absolute_difference_as_percent_of_the_mean_size": 63.8, "mean_absolute_difference_in_changes_between_members_as_percent_of_their_mean_size": 102.2}, "PBEsol against r²SCAN+rVV10": {"on_each_member's_sign": {"agree": 3, "disagree": 0}, "on_each_pair's_order": {"agree": 1, "disagree": 2}, "mean_difference": -28.7, "mean_absolute_difference_as_percent_of_the_mean_size": 101.8, "mean_absolute_difference_in_changes_between_members_as_percent_of_their_mean_size": 171.2}, "LDA against r²SCAN+rVV10": {"on_each_member's_sign": {"agree": 3, "disagree": 0}, "on_each_pair's_order": {"agree": 3, "disagree": 0}, "mean_difference": -20.4, "mean_absolute_difference_as_percent_of_the_mean_size": 25.8, "mean_absolute_difference_in_changes_between_members_as_percent_of_their_mean_size": 42.4}}}, {"quantity": "the monoclinic phase's static permittivity normal to the film, with its long axis (when stress-free) at about 55° to the film's normal, its twofold axis at about 55° to the film's normal and the normal within its acute angle", "methods_and_checks": ["DFT, for one domain at 0 K, from structures that the learned potential PET-MAD proposed. Each functional has its own relaxations. Against measurements, the static permittivity of stress-free cells in r²SCAN+rVV10 had errors of −31 to +145% (8 values) in HfO2 and its alloys and −11 to +27% (6 values) in ZrO2 and its alloys."], "members": [{"member": "Hf0.5Zr0.5O2", "r²SCAN+rVV10": 21.0, "PBEsol": 22.2, "LDA": 21.1}, {"member": "HfO2", "r²SCAN+rVV10": 20.0, "PBEsol": 21.7, "LDA": 19.9}, {"member": "ZrO2", "r²SCAN+rVV10": 22.8, "PBEsol": 24.2, "LDA": 22.3}], "agreement": {"margin": 0.2, "all methods": {"on_each_member's_sign": {"agree": 3, "disagree": 0}, "on_each_pair's_order": {"agree": 3, "disagree": 0}}, "PBEsol against r²SCAN+rVV10": {"on_each_member's_sign": {"agree": 3, "disagree": 0}, "on_each_pair's_order": {"agree": 3, "disagree": 0}, "mean_difference": 1.43, "mean_absolute_difference_as_percent_of_the_mean_size": 6.7, "mean_absolute_difference_in_changes_between_members_as_percent_of_their_mean_size": 17.9}, "LDA against r²SCAN+rVV10": {"on_each_member's_sign": {"agree": 3, "disagree": 0}, "on_each_pair's_order": {"agree": 3, "disagree": 0}, "mean_difference": -0.167, "mean_absolute_difference_as_percent_of_the_mean_size": 1.1, "mean_absolute_difference_in_changes_between_members_as_percent_of_their_mean_size": 21.4}}}]}